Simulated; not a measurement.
{"title": "On fluorinated monoclinic ZrO₂(-111), with 18.0 F per nm², one Zr atom takes 2 Cl in exchange for the surface's halide", "sort": "ligand exchange", "process": "A model of a step in thermal atomic layer etching. Materials and reagents are varied systematically, so this pair needn't be a known or workable etch.", "surface": "fluorinated monoclinic ZrO₂(-111), with 18.0 F per nm². The reacting atom is one of the top Zr atoms, chosen for its bonds to F. As prepared it has 5 F and 3 O as neighbours, of which 1 F is terminal. But the starting surface here is a rebuilt form that a search found, 0.85 eV below the prepared one in r²SCAN+rVV10, in which the Zr atom has already come out onto the surface, 6.4 Å from its site, and has 6 F as neighbours. An O and an F have also traded sites 8 Å from that atom, which gives 0.2 eV of that gain.", "notation": "Each energy is that of its equation's right side less the left, so it's negative where energy is released. What isn't in square brackets is a gas.", "series": [{"series": "On fluorides and fluorinated surfaces, a metal atom takes 2 Cl in exchange for the surface's halide", "what_changes": "the surface", "here": "fluorinated monoclinic ZrO₂(-111), with 18.0 F per nm²"}, {"series": "On fluorinated monoclinic ZrO₂(-111), with 18.0 F per nm², one Zr atom takes 2 of an anionic ligand in exchange for the surface's halide", "what_changes": "the ligand", "here": "Cl"}, {"series": "On fluorinated monoclinic ZrO₂(-111), with 18.0 F per nm², one Zr atom takes one Cl after another", "what_changes": "their number", "here": 2}], "method": {"slab": "The slab was cut from the bulk crystal, with 3 trilayers, of which the lowest is held. Some of the top layer's O were each exchanged for two F, at places that were sought with the learned potential PET-MAD and ranked in r²SCAN+rVV10. That layer is an oxyfluoride, with about a quarter of the F below the surface. Its back has the same ending, which is held too. For this record DFT relaxed all but the 48 held atoms of the slab's 132 (Zr₃₆O₄₈F₄₈), in a periodic cell of 11.97 by 12.18 Å at 114° (1.33 nm²) that is 30 Å high.", "dft": "Plane-wave PAW DFT in our DFT code, with a cutoff of 570 eV (around which the plane waves fade out), the Γ point alone, Gaussian smearing of 0.02 eV and a dipole correction. Each gas is one molecule in a box, at the same cutoff. Structures were converged on r²SCAN+rVV10's own forces, to 0.03 eV/Å unless a doubt says otherwise, by our optimiser, in which a learned potential only chooses the next point. Each energy is then a single point with a search for lower electronic states, magnetic ones included. The values in HSE06-D3(BJ), rev-vdW-DF2, RPBE and ωB97M-V are such single points on r²SCAN+rVV10's structures, and not those methods' own minima or saddles. RPBE has no dispersion term, so can put a state that dispersion binds, as it does a large adsorbed molecule, far too high.", "search": "Each changed surface was searched with the potential PET-MAD-S 1.6, learned from r²SCAN without spin, with D3(BJ) added, in 432 to 768 relaxations from random starts, short hot dynamics, ligands placed anew and hops of anions. Only forms in which every ligand is whole and bonded to the reacting atom, and no other metal atom has moved by over 1.6 Å, were counted. Those counts include a deeper search, from new starts and with more moves of anions, for the starting surface, the surface with 1 Cl on its Zr atom and 1 F fewer, the surface with 2 Cl on its Zr atom and 2 F fewer and the surface without its Zr atom and 4 F. The prepared surface stays the start unless DFT puts another form over 0.1 eV lower. A further search began from a form of the state before that DFT had relaxed. The vacancy was also searched without the limit on moves, which found nothing over 0.1 eV below the given form. More starts were then made from these states' forms and their relatives' (with other ligands, or more or fewer, on this slab or a like one), and most were first relaxed and ranked with a second learned potential. Such a start led DFT to the given form of [the starting surface], [the surface with 1 Cl on its Zr atom and 1 F fewer], [the surface with 2 Cl on its Zr atom and 2 F fewer] and [the surface without its Zr atom and 4 F]. This record's counts and times leave out that ranking, and the starts that weren't kept. Molecules' shapes and spins were searched with the learned potential OrbMol-v2. DFT relaxed the lowest one or few of each, and its own lowest is given. A lower form may exist."}, "known_errors": ["This sort missed our check against the temperatures at which chlorosilanes and TiCl₄ begin to etch fluoride powders, which tests only an order. Over 17 cases, the energy of an atom's whole removal from one flat face in r²SCAN+rVV10 put 28 of 38 like pairs (74%) in the measured order, where the mark was 75% and chance gives 50%. Those cases rest on seven slabs, and no other ligand or sort of surface was tested.", "A search with twice the effort and another seed led DFT to a form of one of the changed surfaces over 0.1 eV lower in 11 of 46 repeated cases (by up to 1.33 eV). Those repeats were made without any deeper search. On halides, slabs with 1.5 to 2.1 times the atoms changed 12 cases' energies by 0.076 eV on average (2.1% of their mean size), and by at most 0.22. VASP, on the same structures and where it found the same total moments, changed 26 cases' energies by 0.035 eV on average (1.3% of their mean size), and by at most 0.18. A finer k-mesh changed 24 cases' energies by 0.007 eV on average (0.2% of their mean size), and by at most 0.08.", "With two or more ligands on the atom, one search alone can miss a far lower form. ", "Molecules and crystals passed our check of the changes between like cases, against measured or tabulated enthalpies, which include the vibrations that these energies lack. r²SCAN+rVV10's mean errors, with their shares of the enthalpies' mean size, were 0.17 eV (5%) for 19 sublimations of halides, 0.10 eV (9%) for 13 gaseous dimers and adducts, 0.31 eV (33%) for 9 gas reactions that each exchange two to four F for Cl (half of it from InF₃ alone) and 0.33 eV (35%) for 4 reactions that form gaseous acetylacetonates. In the first two groups its values mostly lie above the enthalpies. On r²SCAN+rVV10's structures the four shares were 4, 8, 50 and 52% in HSE06-D3(BJ); 11, 10, 39 and 46% in rev-vdW-DF2; 43, 42, 41 and 53% in RPBE; 4, 5, 35 and 24% in ωB97M-V.", "Energies are electronic ones, extrapolated to no smearing, with no zero-point, thermal or entropy terms and no spin–orbit coupling. They hold for this slab and coverage, and the slab's size wasn't varied for this case.", "These are differences between minima. No barrier was calculated, nor any decomposition of the ligands, and each gas is the one written molecule, though some would condense or form larger ones."], "values": [{"quantity": "energy to take up the last ligand from its acid", "definition": "[the surface with 1 Cl on its Zr atom and 1 F fewer] + HCl → [the surface with 2 Cl on its Zr atom and 2 F fewer] + HF", "eV": {"r²SCAN+rVV10": 0.25, "HSE06-D3(BJ)": 0.16, "rev-vdW-DF2": 0.27, "RPBE": 0.35, "ωB97M-V": 0.26}, "agreement": "The 4 methods with dispersion agree on the sign, and span 0.11 eV, or 44% of r²SCAN+rVV10's value. RPBE, without dispersion, has the same sign as r²SCAN+rVV10."}, {"quantity": "energy for the atom to leave with its ligands", "definition": "[the surface with 2 Cl on its Zr atom and 2 F fewer] → [the surface without its Zr atom and 4 F] + ZrF₂Cl₂", "eV": {"r²SCAN+rVV10": 2.57, "HSE06-D3(BJ)": 2.45, "rev-vdW-DF2": 2.02, "RPBE": 0.68, "ωB97M-V": 2.65}, "agreement": "The 4 methods with dispersion agree on the sign, and span 0.63 eV, or 25% of r²SCAN+rVV10's value. RPBE, without dispersion, has the same sign as r²SCAN+rVV10."}, {"quantity": "energy for the atom to leave as its plain halide", "definition": "[the starting surface] → [the surface without its Zr atom and 4 F] + ZrF₄", "eV": {"r²SCAN+rVV10": 2.66, "HSE06-D3(BJ)": 2.46, "rev-vdW-DF2": 2.09, "RPBE": 0.89, "ωB97M-V": 2.71}, "agreement": "The 4 methods with dispersion agree on the sign, and span 0.62 eV, or 23% of r²SCAN+rVV10's value. RPBE, without dispersion, has the same sign as r²SCAN+rVV10."}, {"quantity": "energy of the whole removal from this site", "definition": "[the starting surface] + 2 HCl → [the surface without its Zr atom and 4 F] + ZrF₂Cl₂ + 2 HF", "eV": {"r²SCAN+rVV10": 3.05, "HSE06-D3(BJ)": 2.76, "rev-vdW-DF2": 2.55, "RPBE": 1.37, "ωB97M-V": 3.14}, "agreement": "The 4 methods with dispersion agree on the sign, and span 0.59 eV, or 19% of r²SCAN+rVV10's value. RPBE, without dispersion, has the same sign as r²SCAN+rVV10."}, {"quantity": "energy to take up the last ligand from another reagent", "definition": "[the surface with 1 Cl on its Zr atom and 1 F fewer] + SiCl₄ → [the surface with 2 Cl on its Zr atom and 2 F fewer] + SiFCl₃", "eV": {"r²SCAN+rVV10": -0.29, "HSE06-D3(BJ)": -0.28, "rev-vdW-DF2": -0.21, "RPBE": -0.11, "ωB97M-V": -0.26}, "agreement": "The 4 methods with dispersion agree on the sign, and span 0.08 eV, or 28% of r²SCAN+rVV10's value. RPBE, without dispersion, has the same sign as r²SCAN+rVV10."}, {"quantity": "energy of the whole removal from this site by that reagent", "definition": "[the starting surface] + 2 SiCl₄ → [the surface without its Zr atom and 4 F] + ZrF₂Cl₂ + 2 SiFCl₃", "eV": {"r²SCAN+rVV10": 1.96, "HSE06-D3(BJ)": 1.89, "rev-vdW-DF2": 1.59, "RPBE": 0.44, "ωB97M-V": 2.1}, "agreement": "The 4 methods with dispersion agree on the sign, and span 0.51 eV, or 26% of r²SCAN+rVV10's value. RPBE, without dispersion, has the same sign as r²SCAN+rVV10."}], "states": {"about": "All of these are r²SCAN+rVV10's, unless a key names another method. An atom's number is its place in the cell, and a bonded neighbour is any atom within about 1.3 times the sum of the covalent radii. A slab's gap and edges are those of the whole thin slab at its k-points, surface states and underside included, so they aren't the material's own. Where a molecule has no bound empty level, its LUMO is a state of its box. The dipole is the whole cell's, and is positive where its positive end is on top. Numbers differ from state to state. Positions are those of the reacting atom, its ligands and their bonded neighbours, or of the atoms around a vacancy, with the vacuum along +z.", "each": [{"state": "the starting surface", "formula": "Zr₃₆O₄₈F₄₈", "other_starts_relaxed_by_dft_lie_higher_by_eV": [0.19, 0.33, 0.33, 0.37, 0.37, 0.43, 0.43, 0.85], "bonded_neighbours_Å": {"Zr112": "F128 1.89, F131 1.89, F95 1.90, F124 2.22, F130 2.22, F127 2.24"}, "bonds_that_tie_it_to_the_surface_Å": {"Zr112": [2.22, 2.22, 2.24]}, "bader_charges_e": {"Zr112": 2.82}, "gap_eV": {"r²SCAN+rVV10": 4.6, "HSE06-D3(BJ)": 5.74}, "band_edges_from_the_vacuum_eV": {"r²SCAN+rVV10": {"highest_filled": -9.79, "lowest_empty": -5.18}, "HSE06-D3(BJ)": {"highest_filled": -10.65, "lowest_empty": -4.91}}, "dipole_e_Å": -0.2, "positions_Å": "F95 0.27 -3.77 18.82; Zr112 -0.48 -2.16 18.16; F124 -1.20 -0.70 16.65; F127 0.88 -2.41 16.40; F128 -1.99 -1.82 19.26; F130 -1.85 -3.40 16.92; F131 0.73 -0.84 18.77"}, {"state": "the surface with 1 Cl on its Zr atom and 1 F fewer", "formula": "Zr₃₆O₄₈ClF₄₇", "other_starts_relaxed_by_dft_lie_higher_by_eV": [0.19, 0.2, 0.37, 0.37, 0.45, 1.03, 1.14, 1.39, 1.4], "bonded_neighbours_Å": {"Zr111": "F127 1.88, F130 1.89, F129 2.21, F123 2.22, F126 2.23, Cl132 2.36"}, "bonds_that_tie_it_to_the_surface_Å": {"Zr111": [2.21, 2.22, 2.23]}, "ligands'_bonds_to_metal_atoms_Å": ["Cl: Cl132–Zr111 2.36"], "rise_from_its_starting_place_Å": 0.0, "bader_charges_e": {"Zr111": 2.74, "Cl132": -0.62}, "gap_eV": {"r²SCAN+rVV10": 3.58, "HSE06-D3(BJ)": 4.54}, "dipole_e_Å": -0.23}, {"state": "the surface with 2 Cl on its Zr atom and 2 F fewer", "formula": "Zr₃₆O₄₈Cl₂F₄₆", "other_starts_relaxed_by_dft_lie_higher_by_eV": [0.19, 0.19, 0.26, 0.36, 0.36, 1.37, 1.54, 1.56, 1.59], "bonded_neighbours_Å": {"Zr111": "F129 1.88, F123 2.21, F128 2.22, F125 2.23, Cl131 2.34, Cl132 2.35"}, "bonds_that_tie_it_to_the_surface_Å": {"Zr111": [2.21, 2.22, 2.23]}, "ligands'_bonds_to_metal_atoms_Å": ["Cl: Cl131–Zr111 2.34", "Cl: Cl132–Zr111 2.35"], "rise_from_its_starting_place_Å": 0.01, "bader_charges_e": {"Zr111": 2.65, "Cl131": -0.6, "Cl132": -0.61, "sum over the ligands": -1.21}, "gap_eV": {"r²SCAN+rVV10": 3.31, "HSE06-D3(BJ)": 4.22}, "band_edges_from_the_vacuum_eV": {"r²SCAN+rVV10": {"highest_filled": -8.55, "lowest_empty": -5.24}, "HSE06-D3(BJ)": {"highest_filled": -9.18, "lowest_empty": -4.96}}, "dipole_e_Å": -0.24, "positions_Å": "Zr111 -0.48 -2.14 18.17; F123 -1.21 -0.71 16.65; F125 0.86 -2.38 16.41; F128 -1.82 -3.38 16.91; F129 -2.04 -1.83 19.18; Cl131 0.91 -0.46 19.03; Cl132 0.43 -4.09 19.10"}, {"state": "HCl", "formula": "HCl", "bonded_neighbours_Å": {"H1": "Cl2 1.28"}, "bader_charges_e": {"H1": 0.29, "Cl2": -0.29}}, {"state": "HF", "formula": "HF", "bonded_neighbours_Å": {"H1": "F2 0.92"}, "bader_charges_e": {"H1": 0.72, "F2": -0.72}}, {"state": "the surface without its Zr atom and 4 F", "formula": "Zr₃₅O₄₈F₄₄", "other_starts_relaxed_by_dft_lie_higher_by_eV": [0.06, 0.09, 0.1, 0.12, 0.15, 1.17, 1.21, 1.3, 1.33, 1.37], "bonded_neighbours_Å": {"F123": "Zr105 1.89", "F126": "Zr111 1.89", "F121": "Zr102 1.89", "Zr105": "F123 1.89, F99 2.23, O92 2.12, O109 2.15, O89 2.19, O86 2.23, O79 2.25", "F124": "Zr106 1.90", "Zr112": "F127 1.88, F117 2.12, F100 2.24, F114 2.41, O85 2.06, O109 2.15, O89 2.16", "Zr106": "F124 1.90, F119 2.19, O88 2.11, O108 2.13, O85 2.16, O91 2.25, O80 2.30"}, "gap_eV": {"r²SCAN+rVV10": 4.55, "HSE06-D3(BJ)": 5.69}, "dipole_e_Å": 0.01, "positions_Å": "Zr105 8.45 9.46 14.56; Zr106 14.61 13.20 14.60; Zr112 11.37 10.92 15.24; F121 5.50 10.90 16.69; F123 8.24 9.57 16.44; F124 14.81 12.93 16.47; F126 4.81 7.33 17.01"}, {"state": "ZrF₂Cl₂", "formula": "ZrCl₂F₂", "bonded_neighbours_Å": {"Zr1": "F2 1.88, F3 1.88, Cl5 2.34, Cl4 2.34"}, "bader_charges_e": {"Zr1": 2.57, "F2": -0.67, "F3": -0.67, "Cl4": -0.61, "Cl5": -0.61}, "homo_lumo_gap_eV": {"r²SCAN+rVV10": 5.82, "HSE06-D3(BJ)": 6.76}, "positions_Å": "Zr1 8.02 7.86 7.96; F2 9.40 6.74 7.32; F3 6.59 6.77 8.53; Cl4 8.82 9.12 9.76; Cl5 7.30 9.26 6.23"}, {"state": "ZrF₄", "formula": "ZrF₄", "bonded_neighbours_Å": {"Zr1": "F5 1.90, F3 1.90, F2 1.90, F4 1.90"}, "bader_charges_e": {"Zr1": 2.75, "F5": -0.69}}, {"state": "SiCl₄", "formula": "SiCl₄", "bonded_neighbours_Å": {"Si1": "Cl3 2.02, Cl2 2.02, Cl5 2.02, Cl4 2.02"}, "bader_charges_e": {"Si1": 3.03, "Cl5": -0.76}}, {"state": "SiFCl₃", "formula": "SiCl₃F", "bonded_neighbours_Å": {"Si1": "F2 1.57, Cl3 2.01, Cl4 2.01, Cl5 2.01"}, "bader_charges_e": {"Si1": 3.14, "F2": -0.86, "Cl5": -0.76}}]}, "run_times": ["r²SCAN+rVV10 relaxation in our DFT code, with the learned potential PET-MAD choosing the steps, 50 runs (127 to 132 atoms): 41 to 286 s each on 16 vCPUs (AMD EPYC, AMD EPYC 9755, Intel Xeon, Intel Xeon Platinum 8488C).", "r²SCAN+rVV10 single point in our DFT code, with a search for lower electronic states, 50 runs (127 to 132 atoms): 79 to 359 s each on 16 vCPUs (AMD EPYC, AMD EPYC 9755, Intel Xeon, Intel Xeon 6975P-C, Intel Xeon Platinum 8488C).", "search for low forms with the learned potential PET-MAD and D3(BJ), 11 runs (127 to 132 atoms): 1,092 to 5,855 s each on 16 vCPUs (AMD EPYC, Intel Xeon).", "search for low forms with the learned potential PET-MAD and D3(BJ), 3 runs (132 atoms): 2,496 to 4,368 s each on 32 vCPUs (AMD EPYC, Intel Xeon).", "rev-vdW-DF2 single point in our DFT code, with a search for lower electronic states, 5 runs (127 to 132 atoms): 92 to 159 s each on 16 vCPUs (AMD EPYC 9755).", "RPBE single point in our DFT code, with a search for lower electronic states, 5 runs (127 to 132 atoms): 77 to 92 s each on 16 vCPUs (AMD EPYC 9755).", "HSE06-D3(BJ) single point in our DFT code, with a search for lower electronic states, 5 runs (127 to 132 atoms): 18 to 21 s each on one H100.", "ωB97M-V single point in our DFT code, with a search for lower electronic states, 5 runs (127 to 132 atoms): 46 to 52 s each on one H100.", "search for a molecule's low forms with the learned potential OrbMol-v2, 6 runs (2 to 5 atoms): 9 to 18 s each on 8 vCPUs (AMD EPYC, Intel Xeon).", "r²SCAN+rVV10 relaxation of a molecule in our DFT code, with the learned potential OrbMol-v2 choosing the steps, 6 runs (2 to 5 atoms): 12 to 17 s each on 16 vCPUs (AMD EPYC).", "r²SCAN+rVV10 single point of a molecule in our DFT code, with a search for lower electronic states, 6 runs (2 to 5 atoms): 31 to 46 s each on 8 vCPUs (AMD EPYC).", "rev-vdW-DF2 single point of a molecule in our DFT code, with a search for lower electronic states, 6 runs (2 to 5 atoms): 18 to 26 s each on 8 vCPUs (AMD EPYC).", "RPBE single point of a molecule in our DFT code, with a search for lower electronic states, 6 runs (2 to 5 atoms): 9 to 12 s each on 8 vCPUs (AMD EPYC).", "HSE06-D3(BJ) single point of a molecule in our DFT code, with a search for lower electronic states, 4 runs (2 to 5 atoms): 17 to 28 s each on 8 vCPUs (AMD EPYC).", "ωB97M-V single point of a molecule in our DFT code, with a search for lower electronic states, 4 runs (2 to 5 atoms): 60 to 99 s each on 8 vCPUs (AMD EPYC).", "HSE06-D3(BJ) single point of a molecule in our DFT code, with a search for lower electronic states, 2 runs (5 atoms): 12 s each on one H200.", "ωB97M-V single point of a molecule in our DFT code, with a search for lower electronic states (5 atoms): 14 s on one H100.", "ωB97M-V single point of a molecule in our DFT code, with a search for lower electronic states (5 atoms): 14 s on one H200."]}